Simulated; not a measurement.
{"formula": "RbBiBeS3", "space_group": "P2_1/m", "property": "refractive index and optical absorption", "method": {"name": "r²SCAN+rVV10 by independent particles, moved to HSE06's gap, without excitons, local fields, phonons or spin–orbit coupling", "program": "dft", "known_error": "In our tests on 54 crystals with direct gaps over 1.2 eV, it missed the refractive index measured below the gap by 3% on average, while Abbe numbers were about a quarter too high, and absorption near the edge was often only half the measured."}, "notes": ["If p, d or f levels of Bi form a band edge, spin–orbit coupling mixes them, which can brighten a weak or forbidden transition, though not one that parity forbids, and can shrink the spread between polarisations.", "The onsets share the error of HSE06's gap. In our tests on 56 compounds of Tl, Pb or Bi, HSE06 without spin–orbit coupling missed the measured gap by 0.5 eV on average, and was usually too wide.", "Coordinates of k are in the reciprocal axes of the conventional cell.", "The remaining notes are on the crystal's structure and ground state.", "Without spin–orbit coupling, the gap in r²SCAN+rVV10 of a compound of Pb, Bi or Po can be far wider than the real one, as it is in PbTe and Bi₂Te₃.", "With spin–orbit coupling a gap in r²SCAN+rVV10 is usually too narrow, so it needn't be nearer the real one than the gap without."], "caution": "Some of these results are doubtful; see the notes after them.", "structure": {"cell": {"a": 9.059, "b": 3.876, "c": 9.442, "beta": 106.13}, "sites": [["Rb", "2e", 0.2214, 0.25, 0.1766], ["Bi", "2e", 0.1491, 0.25, 0.6564], ["Be", "2e", 0.5981, 0.25, 0.0755], ["S", "2e", 0.4847, 0.25, 0.849], ["S", "2e", 0.839, 0.25, 0.1313], ["S", "2e", 0.8488, 0.25, 0.5656]], "relaxed_in": "r²SCAN+rVV10", "starting_structure": "a calculated one from the Alexandria database"}, "values": {"refractive_index_at_long_wavelengths": 2.4, "electronic_permittivity": 5.74, "refractive_index_at_589_nm": 2.57, "refractive_index_at_589_nm_by_polarisation": {"at 17° from a": 2.33, "along b": 2.65, "at 33° from c": 2.69}, "birefringence_at_long_wavelengths": 0.274, "birefringence_at_589_nm": 0.359, "abbe_number": 10, "onset_of_direct_absorption_at_1_per_μm_eV": 2.98, "onset_above_band_gap_eV": 0.36, "onset_of_direct_absorption_at_10_per_μm_eV": 3.67, "direct_absorption_at_589_nm_per_μm": 0, "efficiency_of_an_ideal_solar_cell_0.5_μm_thick_by_direct_absorption_percent": 4.2}, "ground_state": {"method": "r²SCAN+rVV10", "program": "dft", "energy_above_hull_meV_per_atom": 70, "magnetic_order": "none"}, "notes_on_the_results": {"notes": ["Every transition is moved up by 0.47 eV, which makes the least direct gap 2.93 eV, as in HSE06. The band gap in HSE06 is 2.62 eV, and without phonons nothing is absorbed between the two.", "The transition across r²SCAN+rVV10's least direct gap, at a point near k = (0.5, 0.14, −0.5), is weak: its Kane energy 2|p|²/m is 0.07 eV, as a mean over polarisations. The first transition at that point whose mean Kane energy is 1 eV or more lies 1.10 eV higher.", "Some polarisation reaches 1 per μm at 2.95 eV, and at 3.08 eV all of them do, a spread of 0.13 eV. The first polarisation lies along b and the last nearly perpendicular to the bc plane, 90° apart.", "Up to 10 eV, the mean ε₂, smoothed by 0.1 eV, has peaks of 9.6 at 4.7 eV, 11 at 5.4 eV and 5.2 at 8.3 eV.", "Sunlight (AM1.5G) offers 4.8 mA/cm² above the band gap of 2.62 eV, of which a film 500 nm thick on a mirror, with no reflection at its front, absorbs 2.0 by direct transitions. With only the radiative loss of a perfect absorber with that gap, a film's efficiency would be 4.2%. With so indirect a gap a real film also absorbs with a phonon's help, as silicon does, and could be far more efficient.", "Spin–orbit coupling, which is left out, narrows the least direct gap by 0.52 eV, and may move the onsets by as much. The Abbe number would be lower, with the edge so near to blue light. A solar cell's efficiency could be far from this one."]}, "run_times": {"this_property": ["HSE06 single point with band energies (12 atoms, 30 k-points, bands at 5 k-points): 22 s on 16 vCPUs (AMD EPYC).", "r²SCAN+rVV10 single point with independent-particle optics (12 atoms, 48 k-points, 102 bands, k·p interpolation between the k-points): 76 s on 4 vCPUs (Intel Xeon).", "r²SCAN+rVV10 single point with independent-particle optics (12 atoms, 48 k-points, 1 k-point for the optics, 22 empty bands): 36 s on 4 vCPUs (Intel Xeon).", "Together these used 13 vCPU-minutes."]}}